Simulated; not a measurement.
{"case": "Te in place of P at the interface of In₀.₅Al₀.₅P on In₀.₅Ga₀.₅P(001)", "method": "The results below are calculated by density functional theory, and not measured. Each follows the name of its functional. The learned potential PET-MAD relaxed 72 starting structures. From its lowest and displacements of the best, r²SCAN in our DFT code (PAW, 500 eV, Gaussian smearing of 0.1 eV) relaxed 18 to 0.02 eV/Å on a shifted 3×3 k-mesh, and gave the listed sites' values on 7×7. The cell keeps the clean superlattice's size. HSE06, also in our DFT code, ran on the whole cell at r²SCAN's structures. Its value is its difference from r²SCAN on 3×3, added to r²SCAN's. Taking that on 2×2 instead moves the energies and shifts that are given by up to 0.01 eV. Band edges are the bulk crystal's in the same functional, placed in the cell by the potential at its atoms. For the lower density, only each region's lowest site, and any undistorted rival of a distorted one, were relaxed again by r²SCAN in a wider cell, with spin where they had it and values on 4×4. The meshes leave a change of under about 0.03 eV between the densities unresolved. A site has spin only where a moment is given. Nothing has spin–orbit coupling.", "check_against_measurements": "Eight partition energies, of B, P and As between Si or Ge and SiGe and of Be and Zn at junctions on GaAs and InP, were compared with values worked out from measured concentrations, after scaling to the measured alloy where that differed. r²SCAN had the preferred side right in all eight and missed them by 0.05 eV (root mean square), and HSE06 by 0.07 eV, against 0.12 eV for guessing no preference. Arsenic was tested only against Ge, and the values on Si are means over two ordered alloys, of which that with 25% Ge gave P no preference. No measurement tested the segregation energies to the interface itself, the shifts, the offsets, any interstitial, any other dopant or host, or any other sort of junction.", "numerical_checks": "In 13 cases at such junctions, r²SCAN single points in VASP came within 0.02 eV of our DFT code's for one segregation energy each and any shift, and a finer k-mesh moved those by up to 0.02 eV. A longer search found no lower site for that energy. In eight more, with Li, Na, Cu, Br, Tl, Pb, Sc and Cd, r²SCAN in VASP came within 0.03 eV.", "limits": "This is one ordered interface at 0 K, with one dopant atom in each cell. It has no steps, dislocations, vacancies, clusters or second phases, which can dominate a real sample, and nothing tests whether so much of the dopant would dissolve.", "interface": "Calculated figures here are r²SCAN's, unless another method is named. The cell is a coherent (001) superlattice of 28 Å of In₀.₅Ga₀.₅P and 28 Å of In₀.₅Al₀.₅P, in the zinc-blende structure, at r²SCAN's lattice constant of In₀.₅Ga₀.₅P (a = 5.679 Å). The In₀.₅Al₀.₅P is compressed by 0.1% in the plane. The In₀.₅Ga₀.₅P is an ordered stand-in for the random alloy, in which every P has two In and two Ga neighbours. Its cations have the CuAu order, along an axis in the interface's plane. The In₀.₅Al₀.₅P is an ordered stand-in for the random alloy, in which every P has two In and two Al neighbours. Its cations have the CuAu order, along an axis in the interface's plane. The two crystals share a plane of P at each interface, which is counted with the crystal below it. The atoms and the period were relaxed in r²SCAN from the ideal lattice's sites. No intermixed or stepped interface was tried, and there are no dislocations.", "definitions": "The segregation energy is that of the cell with Te on the lowest site found at the interface, less that with it on the lowest found in one side's interior, both in place of P. It is negative where the dopant prefers the interface, which reaches from about 3.5 Å under the boundary to 3.6 Å over it. The boundary is the height at which In₀.₅Ga₀.₅P, below, meets In₀.₅Al₀.₅P. The energies in sites count from that lowest site at the interface. Every cell is neutral and has one dopant, so in an interior too the dopants form a sheet. Its carriers can pass to the other side, 1 to 2 nm away, so that reference isn't a bulk crystal's at a set Fermi level. The shift is the rise that the dopant gives to the bands of In₀.₅Al₀.₅P against those of In₀.₅Ga₀.₅P, from the electrostatic potential at each side's deep atoms, followed along its slope to the boundary. Only one of the cell's two interfaces is doped. An offset is the edge of In₀.₅Al₀.₅P less that of In₀.₅Ga₀.₅P. It wasn't tried in place of In, Ga or Al or as an interstitial, where it may lie lower.", "dopant_density_in_1e14_per_cm2": 1.55, "segregation_energy_eV": {"from the interior of In₀.₅Ga₀.₅P": {"r2SCAN": 0.04, "HSE06": 0.03}, "from the interior of In₀.₅Al₀.₅P": {"r2SCAN": -0.1, "HSE06": -0.07}}, "band_offset_shift_eV": {"r2SCAN": null, "HSE06": null}, "lowest_site_at_the_interface": {"relaxed_in": "r2SCAN", "place": "the third atomic layer of In₀.₅Ga₀.₅P", "sort": "in place of P", "height_over_the_boundary_A": -2.8, "neighbours": "2 Ga at 2.72 Å and 2 In at 2.82 to 2.83 Å", "replaces_atom": 69}, "partition_energy_eV": {"inside In₀.₅Al₀.₅P less inside In₀.₅Ga₀.₅P": {"r2SCAN": 0.14, "HSE06": 0.1}}, "band_offsets_eV": {"r2SCAN": {"clean": {"valence": -0.23, "conduction": 0.32}}, "HSE06": {"clean": {"valence": -0.23, "conduction": 0.28}}}, "at_a_lower_density_in_r2SCAN": {"dopant_density_in_1e14_per_cm2": 0.78, "segregation_energy_eV": {"from the interior of In₀.₅Ga₀.₅P": 0.07, "from the interior of In₀.₅Al₀.₅P": -0.12}, "band_offset_shift_eV": null, "neighbours_at_the_interface": "2 Ga at 2.70 Å and 2 In at 2.81 to 2.82 Å"}, "sites": [{"relaxed_in": "r2SCAN", "place": "the interior of In₀.₅Ga₀.₅P", "sort": "in place of P", "height_over_the_boundary_A": -14.2, "neighbours": "2 Ga at 2.72 Å and 2 In at 2.82 Å", "replaces_atom": 37, "counts_as_the_interface": false, "energy_eV": {"r2SCAN": -0.04, "HSE06": -0.03}}, {"relaxed_in": "r2SCAN", "place": "the seventh atomic layer of In₀.₅Ga₀.₅P", "sort": "in place of P", "height_over_the_boundary_A": -8.5, "neighbours": "2 Ga at 2.72 Å and 2 In at 2.82 Å", "replaces_atom": 53, "counts_as_the_interface": false, "energy_eV": {"r2SCAN": -0.03}}, {"relaxed_in": "r2SCAN", "place": "the third atomic layer of In₀.₅Ga₀.₅P", "sort": "in place of P", "height_over_the_boundary_A": -2.8, "neighbours": "2 Ga at 2.72 Å and 2 In at 2.82 to 2.83 Å", "replaces_atom": 69, "counts_as_the_interface": true, "energy_eV": {"r2SCAN": 0.0, "HSE06": 0.0}, "band_offset_shift_eV": {"r2SCAN": null, "HSE06": null}}, {"relaxed_in": "r2SCAN", "place": "the first atomic layer of In₀.₅Ga₀.₅P", "sort": "in place of P", "height_over_the_boundary_A": 0.0, "neighbours": "1 Al at 2.70 Å, 1 Ga at 2.72 Å and 2 In at 2.82 to 2.86 Å", "replaces_atom": 77, "counts_as_the_interface": true, "energy_eV": {"r2SCAN": 0.05, "HSE06": 0.04}, "band_offset_shift_eV": {"r2SCAN": null, "HSE06": null}}, {"relaxed_in": "r2SCAN", "place": "the second atomic layer of In₀.₅Al₀.₅P", "sort": "in place of P", "height_over_the_boundary_A": 2.8, "neighbours": "2 Al at 2.69 to 2.70 Å and 2 In at 2.85 Å", "replaces_atom": 85, "counts_as_the_interface": true, "energy_eV": {"r2SCAN": 0.11}, "band_offset_shift_eV": {"r2SCAN": null}}, {"relaxed_in": "r2SCAN", "place": "the interior of In₀.₅Al₀.₅P", "sort": "in place of P", "height_over_the_boundary_A": 14.2, "neighbours": "2 Al at 2.69 to 2.70 Å and 2 In at 2.84 to 2.86 Å", "replaces_atom": 117, "counts_as_the_interface": false, "energy_eV": {"r2SCAN": 0.1, "HSE06": 0.07}}], "change_in_an_electrons_potential_energy": {"about": "In r²SCAN, with the dopant on that lowest site: the median over the other atoms in slices of 4 Å, against the deep atoms of In₀.₅Ga₀.₅P.", "height_over_the_boundary_A": [-26, -22, -18, -14, -10, -6, -1, 2, 6, 10, 14, 18, 22, 26, 28], "eV": [0.04, 0.04, 0.04, 0.01, -0.06, -0.27, -0.32, -0.19, -0.12, -0.07, -0.04, -0.01, 0.0, 0.02, 0.03]}, "why_null": ["For r²SCAN's shift, HSE06's shift, the lower density's shift and a shift in sites: the doped cell has a partly filled band or bent bands, so that the shift depends on where it's read."], "structures": {"about": "Cartesian positions in Å, both relaxed in r²SCAN. The doped one has the lowest site at the interface, and began from PET-MAD's relaxed structure. Atoms count from 1.", "cell": [[8.032, 0.0, 0.0], [0.0, 8.032, 0.0], [0.0, 0.0, 56.7948]], "boundary_z": 27.65, "clean": ["In 0.000 -0.001 0.709", "In 4.016 4.017 0.709", "Ga 4.015 0.001 0.718", "Ga 0.000 4.015 0.718", "P 2.092 -0.088 2.131", "P 6.108 3.928 2.131", "P 5.939 0.087 2.131", "P 1.923 4.103 2.131", "In 2.006 2.008 3.546", "In 6.024 6.024 3.546", "Ga 2.008 6.024 3.549", "Ga 6.022 2.008 3.549", "P 4.099 1.923 4.965", "P 0.085 5.938 4.965", "P 3.931 6.111 4.965", "P -0.088 2.094 4.965", "In -0.001 0.000 6.382", "In 4.013 4.017 6.383", "Ga 4.015 0.001 6.382", "Ga -0.002 4.016 6.383", "P 2.093 -0.084 7.800", "P 6.108 3.932 7.800", "P 5.936 0.088 7.800", "P 1.920 4.103 7.800", "In 2.003 2.009 9.218", "In 6.021 6.026 9.218", "Ga 2.006 6.026 9.217", "Ga 6.019 2.010 9.217", "P 4.098 1.927 10.635", "P 0.083 5.941 10.635", "P 3.927 6.114 10.635", "P -0.090 2.097 10.635", "In -0.005 0.003 12.053", "In 4.010 4.020 12.053", "Ga 4.011 0.005 12.052", "Ga -0.005 4.019 12.052", "P 2.089 -0.079 13.470", "P 6.104 3.936 13.470", "P 5.933 0.092 13.470", "P 1.916 4.108 13.471", "In 2.001 2.014 14.888", "In 6.017 6.030 14.887", "Ga 2.002 6.031 14.888", "Ga 6.017 2.014 14.887", "P 4.095 1.931 16.305", "P 0.079 5.945 16.305", "P 3.924 6.118 16.305", "P -0.093 2.101 16.305", "In -0.006 0.007 17.723", "In 4.009 4.025 17.724", "Ga 4.009 0.009 17.723", "Ga -0.008 4.023 17.723", "P 2.088 -0.077 19.141", "P 6.103 3.939 19.141", "P 5.931 0.095 19.140", "P 1.914 4.110 19.140", "In 2.003 2.016 20.559", "In 6.019 6.033 20.559", "Ga 2.002 6.032 20.558", "Ga 6.018 2.016 20.558", "P 4.097 1.931 21.976", "P 0.081 5.945 21.976", "P 3.924 6.117 21.976", "P -0.092 2.100 21.976", "In -0.002 0.006 23.395", "In 4.012 4.024 23.395", "Ga 4.012 0.008 23.391", "Ga -0.005 4.022 23.392", "P 2.093 -0.081 24.811", "P 6.108 3.936 24.811", "P 5.933 0.088 24.809", "P 1.916 4.102 24.810", "In 2.009 2.010 26.233", "In 6.024 6.029 26.233", "Ga 2.007 6.026 26.224", "Ga 6.024 2.011 26.223", "P 4.107 1.921 27.649", "P 0.090 5.936 27.649", "P 3.925 6.110 27.648", "P -0.090 2.093 27.648", "In 0.003 -0.001 29.070", "In 4.018 4.015 29.071", "Al 4.018 -0.002 29.066", "Al 0.001 4.014 29.065", "P 2.102 -0.095 30.490", "P 6.117 3.923 30.490", "P 5.936 0.083 30.490", "P 1.918 4.098 30.490", "In 2.013 2.001 31.914", "In 6.028 6.019 31.915", "Al 2.011 6.017 31.911", "Al 6.028 2.003 31.911", "P 4.112 1.911 33.335", "P 0.095 5.926 33.335", "P 3.929 6.106 33.335", "P -0.086 2.091 33.335", "In 0.005 -0.007 34.757", "In 4.020 4.008 34.758", "Al 4.022 -0.008 34.756", "Al 0.004 4.008 34.757", "P 2.104 -0.099 36.179", "P 6.119 3.917 36.179", "P 5.939 0.081 36.179", "P 1.922 4.098 36.180", "In 2.014 1.999 37.602", "In 6.029 6.015 37.602", "Al 2.014 6.016 37.601", "Al 6.029 1.999 37.601", "P 4.112 1.910 39.024", "P 0.096 5.926 39.024", "P 3.931 6.107 39.024", "P -0.085 2.091 39.024", "In 0.004 -0.007 40.446", "In 4.019 4.009 40.446", "Al 4.021 -0.008 40.447", "Al 0.003 4.009 40.446", "P 2.103 -0.096 41.868", "P 6.117 3.920 41.868", "P 5.938 0.085 41.869", "P 1.921 4.101 41.868", "In 2.010 2.003 43.290", "In 6.026 6.019 43.291", "Al 2.010 6.019 43.290", "Al 6.027 2.003 43.291", "P 4.109 1.914 44.712", "P 0.092 5.930 44.712", "P 3.928 6.111 44.713", "P -0.088 2.096 44.714", "In 0.000 -0.004 46.135", "In 4.015 4.013 46.134", "Al 4.017 -0.002 46.135", "Al 0.000 4.014 46.135", "P 2.098 -0.090 47.557", "P 6.114 3.926 47.557", "P 5.935 0.091 47.558", "P 1.918 4.107 47.557", "In 2.007 2.008 48.979", "In 6.024 6.025 48.979", "Al 2.008 6.024 48.980", "Al 6.024 2.009 48.980", "P 4.106 1.918 50.401", "P 0.090 5.934 50.402", "P 3.926 6.117 50.402", "P -0.091 2.101 50.402", "In 0.000 0.001 51.822", "In 4.015 4.017 51.822", "Al 4.016 0.002 51.826", "Al -0.001 4.018 51.826", "P 2.096 -0.091 53.247", "P 6.112 3.926 53.247", "P 5.935 0.094 53.246", "P 1.919 4.109 53.246", "In 2.008 2.009 54.666", "In 6.023 6.026 54.666", "Al 2.007 6.025 54.671", "Al 6.024 2.010 54.672", "P 4.102 1.918 56.089", "P 0.085 5.933 56.088", "P 3.929 6.115 56.088", "P -0.087 2.098 56.088"], "doped": ["In -0.013 0.011 0.669", "In 4.003 4.027 0.669", "Ga 4.003 0.011 0.678", "Ga -0.013 4.027 0.678", "P 2.079 -0.077 2.086", "P 6.095 3.939 2.087", "P 5.927 0.099 2.086", "P 1.911 4.115 2.086", "In 1.994 2.019 3.496", "In 6.010 6.035 3.497", "Ga 1.995 6.035 3.499", "Ga 6.010 2.019 3.499", "P 4.088 1.932 4.911", "P 0.072 5.949 4.911", "P 3.917 6.121 4.911", "P -0.099 2.105 4.911", "In -0.013 0.011 6.323", "In 4.002 4.027 6.322", "Ga 4.002 0.011 6.324", "Ga -0.014 4.026 6.323", "P 2.080 -0.075 7.738", "P 6.096 3.941 7.735", "P 5.924 0.097 7.737", "P 1.908 4.112 7.736", "In 1.994 2.019 9.150", "In 6.010 6.034 9.147", "Ga 1.994 6.033 9.149", "Ga 6.010 2.020 9.148", "P 4.089 1.935 10.562", "P 0.071 5.947 10.562", "P 3.917 6.119 10.561", "P -0.101 2.106 10.562", "In -0.016 0.011 11.971", "In 4.004 4.027 11.977", "Ga 4.003 0.010 11.970", "Ga -0.014 4.027 11.977", "P 2.081 -0.073 13.381", "P 6.097 3.941 13.395", "P 5.923 0.095 13.386", "P 1.908 4.114 13.390", "In 1.996 2.017 14.796", "In 6.011 6.038 14.805", "Ga 1.996 6.042 14.794", "Ga 6.011 2.013 14.801", "P 4.086 1.929 16.216", "P 0.079 5.959 16.214", "P 3.912 6.129 16.215", "P -0.096 2.098 16.214", "In -0.007 0.013 17.640", "In 3.992 4.029 17.611", "Ga 4.006 0.012 17.636", "Ga 0.000 4.028 17.605", "P 2.086 -0.077 19.070", "P 6.101 3.957 19.003", "P 5.927 0.104 19.057", "P 1.908 4.108 19.042", "In 2.005 2.024 20.473", "In 6.024 6.023 20.445", "Ga 2.005 6.020 20.469", "Ga 6.025 2.058 20.426", "P 4.122 1.995 21.867", "P 0.073 5.920 21.889", "P 3.940 6.097 21.884", "P -0.106 2.158 21.873", "In -0.234 0.022 23.156", "In 4.020 4.038 23.362", "Ga 4.239 0.030 23.150", "Ga -0.017 4.030 23.352", "Te 2.069 -0.043 24.785", "P 6.106 3.940 24.794", "P 5.921 0.102 24.807", "P 1.912 4.124 24.779", "In 1.991 2.252 26.436", "In 6.009 6.028 26.227", "Ga 1.984 5.820 26.424", "Ga 6.014 2.025 26.237", "P 4.126 1.940 27.700", "P 0.025 5.925 27.715", "P 3.947 6.104 27.699", "P -0.145 2.121 27.713", "In -0.019 0.009 29.115", "In 4.025 4.022 29.150", "Al 4.013 0.008 29.108", "Al -0.032 4.021 29.149", "P 2.089 -0.076 30.519", "P 6.104 3.940 30.582", "P 5.919 0.102 30.540", "P 1.906 4.120 30.538", "In 1.997 2.019 31.959", "In 6.012 6.049 31.984", "Al 1.997 6.039 31.958", "Al 6.012 2.011 31.979", "P 4.089 1.927 33.381", "P 0.086 5.953 33.380", "P 3.908 6.132 33.381", "P -0.097 2.106 33.380", "In -0.008 0.014 34.807", "In 4.001 4.030 34.796", "Al 4.002 0.014 34.804", "Al -0.008 4.029 34.794", "P 2.089 -0.076 36.223", "P 6.104 3.940 36.208", "P 5.921 0.104 36.216", "P 1.905 4.120 36.215", "In 1.997 2.024 37.637", "In 6.012 6.036 37.632", "Al 1.997 6.036 37.636", "Al 6.013 2.023 37.631", "P 4.097 1.933 39.050", "P 0.078 5.946 39.050", "P 3.915 6.126 39.050", "P -0.103 2.113 39.050", "In -0.012 0.014 40.467", "In 4.005 4.029 40.470", "Al 4.005 0.013 40.467", "Al -0.012 4.029 40.469", "P 2.087 -0.077 41.883", "P 6.103 3.939 41.886", "P 5.922 0.104 41.884", "P 1.906 4.119 41.885", "In 1.996 2.021 43.302", "In 6.012 6.038 43.303", "Al 1.996 6.037 43.301", "Al 6.012 2.021 43.302", "P 4.094 1.930 44.719", "P 0.079 5.947 44.719", "P 3.914 6.127 44.719", "P -0.102 2.111 44.719", "In -0.012 0.013 46.136", "In 4.004 4.029 46.136", "Al 4.004 0.013 46.136", "Al -0.012 4.029 46.136", "P 2.086 -0.078 47.553", "P 6.102 3.938 47.553", "P 5.922 0.103 47.553", "P 1.906 4.119 47.553", "In 1.996 2.020 48.970", "In 6.012 6.036 48.970", "Al 1.996 6.036 48.970", "Al 6.012 2.020 48.970", "P 4.094 1.929 50.387", "P 0.078 5.945 50.387", "P 3.914 6.127 50.387", "P -0.103 2.111 50.387", "In -0.013 0.012 51.802", "In 4.003 4.028 51.802", "Al 4.003 0.012 51.806", "Al -0.013 4.028 51.806", "P 2.084 -0.080 53.222", "P 6.100 3.936 53.222", "P 5.923 0.103 53.222", "P 1.907 4.119 53.222", "In 1.995 2.020 54.636", "In 6.011 6.036 54.636", "Al 1.995 6.035 54.641", "Al 6.011 2.019 54.641", "P 4.089 1.929 56.053", "P 0.073 5.944 56.053", "P 3.917 6.126 56.053", "P -0.099 2.110 56.053"]}, "run_times": ["r²SCAN relaxation in our DFT code, 19 runs (160 atoms): 151 to 433 s each on 16 vCPUs (AMD EPYC).", "search of the dopant's sites with the learned potential PET-MAD (160 atoms): 124 s on 16 vCPUs (Intel Xeon).", "r²SCAN single point in our DFT code, 16 runs (160 atoms): 44 to 261 s each on 16 vCPUs (AMD EPYC).", "r²SCAN single point in our DFT code, 11 runs (160 to 320 atoms): 246 to 666 s each on 32 vCPUs (AMD EPYC).", "HSE06 single point in our DFT code, 9 runs (160 atoms): 111 to 324 s each on 32 vCPUs (AMD EPYC).", "HSE06 single point in our DFT code (160 atoms): 191 s on 16 vCPUs (AMD EPYC).", "r²SCAN relaxation in our DFT code, 4 runs (320 atoms): 130 to 329 s each on 32 vCPUs (AMD EPYC).", "r²SCAN band edges of a bulk crystal in our DFT code, 4 runs (8 atoms): 6 to 13 s each on 16 vCPUs (AMD EPYC).", "HSE06 band edges of a bulk crystal in our DFT code, 2 runs (8 atoms): 25 to 29 s each on 16 vCPUs (AMD EPYC)."]}